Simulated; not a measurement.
{"formula": "SrPd2Sn4", "space_group": "Pnma", "property": "relaxed structure and formation energy", "method": {"name": "r²SCAN", "program": "dft", "known_error": "On alloys and other crystals with few anions or none in our tests, it missed measured formation enthalpies by 0.05 eV per atom and volumes by 1.5% on average. Its competing phases and elements may have used any of our builds. Put on one zero, their energies agreed within 0.13 meV per atom in nine of ten, but about one magnetic run in fifty ended in another state."}, "notes": ["A learned potential took the relaxation's first steps, and DFT finished it. No distortion of lower symmetry was looked for, except any that an order of spins or orbitals brings, so the crystal may be unstable against one.", "The values with spin–orbit coupling rest on a further run, with no atom moved. All the others leave it out.", "The hull is built from a list of measured and predicted phases of these elements, in the same method. Most of those were relaxed by a learned potential and then loosely by DFT, which in a few left the potential's cell as it was.", "In our tests the cohesive energies of 22 transition metals missed by 0.4 eV per atom on average, and a compound carries its elements' errors in proportion.", "The states at the Fermi level are averaged over about 0.1 eV.", "A label such as Pd1 counts that element's sites, in the structure's order.", "The formation energy is relative to fcc Sr (ferromagnetic in r²SCAN, unlike the real metal; the moments lower that metal by about 8 meV per Sr atom), fcc Pd (ferromagnetic in r²SCAN, unlike the real metal; the moments lower that metal by about 10 meV per Pd atom) and grey Sn.", "Our list of phases has no other structure of this formula, so none was compared.", "r²SCAN puts grey tin, the reference for Sn, about 0.1 eV per atom too far below white tin, the metal (against the real difference in Mehl et al., arXiv:2010.07168). So a metal's formation energy can be about 0.1 eV too high for each Sn atom, as our fit to measured intermetallics also finds, with a wide scatter. That changes its energy above the hull only where elemental Sn is a competing phase."], "structure": {"cell": {"a": 18.909, "b": 4.618, "c": 7.442}, "sites": [["Sr", "4c", 0.1431, 0.25, 0.0192], ["Pd", "4c", 0.2122, 0.25, 0.5372], ["Pd", "4c", 0.4663, 0.25, 0.746], ["Sn", "4c", 0.065, 0.25, 0.4789], ["Sn", "4c", 0.3053, 0.25, 0.2353], ["Sn", "4c", 0.3186, 0.25, 0.8265], ["Sn", "4c", 0.4678, 0.25, 0.3658]], "relaxed_in": "r²SCAN", "before_relaxation": {"source": "a calculated one from the Alexandria database", "space_group": "Pnma", "cell": {"a": 19.067, "b": 4.682, "c": 7.422}, "sites": [["Sr", "4c", 0.1427, 0.25, 0.0133], ["Pd", "4c", 0.2135, 0.25, 0.5305], ["Pd", "4c", 0.4649, 0.25, 0.7426], ["Sn", "4c", 0.0668, 0.25, 0.4851], ["Sn", "4c", 0.3059, 0.25, 0.2289], ["Sn", "4c", 0.3186, 0.25, 0.8183], ["Sn", "4c", 0.4677, 0.25, 0.3599]]}}, "values": {"formation_energy_eV_per_atom": -0.541, "energy_above_hull_meV_per_atom": 25, "cohesive_energy_eV_per_atom": 3.83, "band_gap_eV": 0.0, "states_at_fermi_level_per_eV_per_atom": 0.41, "unenhanced_sommerfeld_coefficient_mJ_per_K2_per_mol_of_atoms": 0.96, "density_g_per_cm3": 7.92, "volume_Å3_per_atom": 23.21, "magnetic_order": "none", "formation_energy_with_spin_orbit_eV_per_atom": -0.537, "band_gap_with_spin_orbit_eV": 0.0, "states_at_fermi_level_with_spin_orbit_per_eV_per_atom": 0.41, "dimensions_of_bonding": 3, "is_polar": false, "nearest_neighbours_Å": {"Pd–Sn": 2.75, "Sr–Sn": 3.28}, "neighbours": {"Sr": "10 Sn at 3.28 to 3.73 Å and 4 Pd (2 at 3.53 and 2 at 3.58 Å) [1 more Sn at 4.28 Å]", "Pd1 and Pd2": "7 Sn at 2.75 to 2.95 Å and 2 Sr at 3.53 to 3.58 Å", "Sn1": "4 Pd (1 at 2.77, 1 at 2.82 and 2 at 2.95 Å), 7 Sn at 3.16 to 3.74 Å and 1 Sr at 3.73 Å [1 more Sr at 4.28 Å]", "Sn2 and Sn4": "3 Pd at 2.75 to 2.85 Å, 4 Sn at 3.05 to 3.36 Å and 3 Sr at 3.28 to 3.46 Å", "Sn3": "4 Pd (2 at 2.85, 1 at 2.86 and 1 at 2.95 Å), 5 Sn (1 at 3.05, 2 at 3.36 and 2 at 3.38 Å) and 3 Sr (2 at 3.33 and 1 at 3.62 Å)"}, "lowest_mixture_of_other_formulas": [{"formula": "SrPdSn3", "space_group": "I4mm", "share_of_atoms": 0.714, "formation_energy_eV_per_atom": -0.591, "structure_is_from": "the Materials Project"}, {"formula": "PdSn", "space_group": "Pnma", "share_of_atoms": 0.286, "formation_energy_eV_per_atom": -0.503, "structure_is_from": "the Materials Project"}], "energy_above_that_mixture_meV_per_atom": 25}, "notes_on_the_results": {"notes": ["No moments survive from a start with parallel spins."]}, "run_times": {"relaxation_and_ground_state": ["The learned potential PET-MAD, first guess at the structure, which DFT may not use (28 atoms): 14 s on 4 vCPUs (AMD EPYC).", "r²SCAN single point (28 atoms, 18 k-points, spin-polarised): 80 s on 4 vCPUs (Intel Xeon).", "r²SCAN single point, 3 runs (28 atoms): from 15 s (48 k-points, spin-polarised, light settings) to 51 s (140 k-points) on 16 vCPUs, summing to 86 s.", "r²SCAN relaxation (28 atoms, 80 k-points, 5 steps): 58 s on 16 vCPUs (Intel Xeon).", "r²SCAN single point with band energies (28 atoms, 84 k-points, bands at 102 k-points): 77 s on 16 vCPUs (Intel Xeon).", "r²SCAN single point with density of states (28 atoms, 30 k-points, 240-point k-mesh for the density of states): 53 s on 16 vCPUs (Intel Xeon).", "r²SCAN+SOC single point with density of states (28 atoms, 30 k-points, 240-point k-mesh for the density of states): 2.3 min on 16 vCPUs (Intel Xeon).", "Together these used 1.9 vCPU-hours."]}}